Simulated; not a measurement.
{"formula": "CaGa2As2", "space_group": "R-3m", "property": "surface energy and band edges", "of": {"face": "(0 1 -1 2)", "terminations": ["Ca, with Ga at 0.32 Å beneath it as cut", "Ga, with As at 1.30 Å beneath it as cut"]}, "method": {"name": "r²SCAN on a slab", "program": "dft"}, "notes": ["The cut breaks 8.7 Ca–As (3.00 Å), 5.8 Ga–As (2.52 Å) and 2.9 Ga–Ga (2.43 Å) bonds per nm², for the two new faces together.", "The slab's two sides differ, so its energy and stress are their means, and any pair of numbers is in the order of the terminations.", "The slab is bare and stoichiometric. A learned potential (PET-OMat) chose its cut."], "caution": "Some of these results are doubtful; see the notes after them.", "values": {"mean_surface_energy_J_per_m2": null, "ionisation_energy_eV": null, "electron_affinity_eV": null}, "structure": {"cell": {"a": 3.987, "c": 24.966}, "sites": [["Ca", "3a", 0, 0, 0], ["Ga", "6c", 0, 0, 0.4513], ["As", "6c", 0, 0, 0.2564]], "relaxed_in": "r²SCAN", "starting_structure": "a calculated one from the Materials Project", "slab": {"atoms": 35, "thickness_A": 23.3, "surface_cell": {"a": 3.99, "b": 8.63, "gamma": 90.0}}}, "ground_state": {"method": "r²SCAN", "program": "dft", "energy_above_hull_meV_per_atom": 0, "magnetic_order": "none"}, "notes_on_the_results": {"notes": ["As cut, the slab seems to have an electric field inside, from a polar cut or from charge that passes between its sides, and it wasn't relaxed. Another termination of this face needn't have one. Such a field tilts a slab's levels, and makes its energy depend on its thickness. So its figures are unreliable, and none is given as a value.", "The remaining notes are on the crystal's structure and ground state.", "In r²SCAN, a gap as narrow as this crystal's is often half the real one, or less."], "on_the_method": {"known_error": "None applies, since it gives no value."}}, "run_times": {"this_property": ["The learned potential PET-OMat, first guess at the structure, which DFT may not use (5 atoms): 7 s on 4 vCPUs (Intel Xeon).", "The learned potential PET-OMat, screening and relaxations of candidate slabs, 3 runs (at most 128 atoms): from 38 s (1 face) to 2.4 min (12 faces) on 16 vCPUs, summing to 3.8 min.", "r²SCAN relaxation in a fixed cell (25 atoms, 18 k-points, cell with vacuum, 5 steps): 5.2 min on 4 vCPUs (AMD EPYC 7571).", "r²SCAN relaxation in a fixed cell, 7 runs (cell with vacuum): from 28 s (35 atoms, 18 k-points, 5 steps) to 2.4 min (70 atoms, 9 k-points, 6 steps) on 16 vCPUs, summing to 8.5 min.", "r²SCAN single point, 7 runs: from 20 s (5 atoms, 352 k-points) to 65 s (25 atoms, 24 k-points, cell with vacuum) on 4 vCPUs, summing to 4.2 min.", "r²SCAN single point, 12 runs (cell with vacuum): from 16 s (35 atoms, 24 k-points) to 1.9 min (35 atoms, 98 k-points) on 16 vCPUs (AMD EPYC), summing to 11 min.", "r²SCAN single point with band energies, 4 runs (cell with vacuum): from 43 s (35 atoms, 24 k-points, bands at 21 k-points) to 4.4 min (70 atoms, 16 k-points, bands at 20 k-points) on 16 vCPUs, summing to 11 min.", "r²SCAN single point with band energies, 2 runs (5 atoms, bands at 1 k-point): 6 s (200 k-points) and 7 s (196 k-points) on 4 vCPUs (AMD EPYC).", "HSE06 single point with band energies, 2 runs (5 atoms, 196 k-points, bands at 3 k-points): 15 to 46 s each on 16 vCPUs.", "HSE06 single point (25 atoms, 10 k-points, cell with vacuum): 8.8 min on 16 vCPUs (AMD EPYC).", "HSE06 single point, 3 runs (50 atoms, 6 k-points, cell with vacuum): 39 to 48 min each on 32 vCPUs (AMD EPYC), summing to 2.2 h.", "Together these used 82 vCPU-hours.", "These runs were for 5 cuts of its faces together."]}}